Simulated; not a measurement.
{"formula": "Ba4RhAgZn2", "space_group": "P-6m2", "property": "phonon-limited electrical resistivity", "method": {"name": "Harmonic phonons and their coupling to the electrons by linear response in r²SCAN, without spin–orbit coupling, and then the Boltzmann equation, whose result our own script scales to the converged plasma energy", "program": "dft", "known_error": "In our tests it gave 0.35 to 1.6 times the measured resistivities of 37 compounds, and typically 0.85 times."}, "notes": ["The mesh of phonons stands for a supercell 14 Å wide. The electrons' smearing of 0.4 eV, with which the phonons were calculated, can hide a weak charge-density wave. For the sums over the Fermi surface, the phonons and their coupling were interpolated onto a much denser mesh.", "The resistivity that is given without an axis is the inverse of the conductivity's mean over directions, the mean free path is a mean too, and the plasma energy a root mean square.", "In our tests on 20 superconductors, λ in r²SCAN was typically 1.5 times the value inferred from experiment."], "caution": "Some of these results are doubtful; see the notes after them.", "structure": {"cell": {"a": 4.534, "c": 16.984}, "sites": [["Ba", "2g", 0, 0, 0.3693], ["Ba", "2h", "1/3", "2/3", 0.1206], ["Rh", "1e", "2/3", "1/3", 0], ["Ag", "1f", "2/3", "1/3", 0.5], ["Zn", "1a", 0, 0, 0], ["Zn", "1d", "1/3", "2/3", 0.5]], "relaxed_in": "r²SCAN+rVV10", "starting_structure": "a calculated one from the Open Quantum Materials Database"}, "values": {"resistivity_300K_microohm_cm": 61, "resistivity_by_axis_300K_microohm_cm": {"a": 60, "c": 61}, "resistivity_rise_300K_percent_per_K": 0.34, "resistivity_77K_microohm_cm": 14, "resistivity_of_8nm_wire_along_best_of_three_axes_300K_microohm_cm": 81, "current_weighted_mean_free_path_300K_nm": 7.9, "drude_lifetime_300K_fs": 15, "electronic_thermal_conductivity_by_wiedemann_franz_300K_W_per_m_K": 12, "plasma_energy_eV": 2.3, "plasma_energy_by_axis_eV": {"a": 2.3, "c": 2.3}, "root_mean_square_fermi_speed_1e6_m_per_s": 0.38, "states_of_both_spins_at_fermi_level_per_eV_per_atom": 0.56, "electron_phonon_coupling_lambda": 0.26, "transport_electron_phonon_coupling": 0.29, "phonon_energy_below_which_half_of_the_transport_coupling_lies_meV": 7.5, "phonon_energy_below_which_half_of_the_resistivity_at_77K_lies_meV": 7.1}, "ground_state": {"method": "r²SCAN+rVV10", "program": "dft", "energy_above_hull_meV_per_atom": 21, "magnetic_order": "none"}, "notes_on_the_results": {"notes": ["The values aren't for the structure given, but for the one to which it relaxes again in r²SCAN without dispersion forces, where its volume is 3.0% larger.", "The density of states is averaged over much less than 0.1 eV, and a mean over that range differs from it.", "In μΩ cm, the resistivity is 1207 times the transport coupling, λ_tr, over the square of the plasma energy in eV, times 0.99 for how fully 300 K excites the phonons, and times 0.94 for the rest: the current favours the states that scatter least, and the bands change within kT of the Fermi level. The rise with temperature and the value at 77 K are by Ziman's formula, which at 77 K lay 10 to 80% above the full Boltzmann equation in our tests.", "The wire is a square one along c, the best of three directions at right angles, whose walls scatter every electron diffusely. Wires in other directions may differ: in our two tests on cubic metals, they gave up to 7% more in NiAl, and about twice as much in ReO₃.", "The mean free path isn't scaled to the converged plasma energy, and its convergence with the mesh for the Fermi surface wasn't checked. With an eighth of the points on the mesh for the Fermi surface, the resistivity comes out 2% lower, and the wire's differs by 1%. The full mesh's density of states is within 3% of the converged one. The phonons' own mesh wasn't refined. The phonons were calculated directly at none of the wavevectors that would double the primitive cell, so an instability there could be missed."]}, "run_times": {"this_property": ["r²SCAN single point (8 atoms, 50 k-points): 15 s on 4 vCPUs (Intel Xeon).", "r²SCAN relaxation (8 atoms, 192 k-points, 4 steps): 49 s on 4 vCPUs (Intel Xeon).", "r²SCAN relaxation (8 atoms, 363 k-points, 3 steps): 16 s on 16 vCPUs (Intel Xeon).", "r²SCAN DFPT electron–phonon coupling with its ground state, Boltzmann resistivity and Eliashberg equations (8 atoms, 72 k-points, 9-point q-mesh, 1,944-point fine k- and q-mesh): 38 min on 16 vCPUs (Intel Xeon).", "Together these used 10 vCPU-hours."]}}